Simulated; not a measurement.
{"material": "amorphous SiO₂/largely crystalline HfO₂ with an oxide layer of 50% P and 50% Zr", "family": "dipole layers between amorphous silica and largely crystalline hafnia", "design": {"dopant": "Zr", "codopant": "P", "share": 50}, "added_cations_1e14_per_cm2": {"P": 3.63, "Zr": 3.63}, "method": "Learned potentials made this structure. NEP89 quenched the two films, and PET-MAD relaxed them, and then, with every mass set to 25 u, melted the middle of the stack at 5000 K, held it at 3200 K for 4.5 ps, cooled it to 1400 K in 9 ps and then to 100 K, and relaxed it. r²SCAN at 500 eV (PAW, Γ point, dipole correction) then relaxed it for up to 12 steps, towards 0.12 eV/Å. Atoms tagged 0 stayed where the potentials put them, and those tagged 2 moved as one body. The undoped stacks' and crystalline oxides' values were calculated beforehand in the DFT code, with the same PAW files. A threshold shift is the vacuum step of a blank, which is the same stack with a layer of HfO₂, less this stack's. In trials with P alone, no chain of bonds joined the silica to the hafnia in 3 of 16 cells. The shift of such a cell is that of two separate faces with the oxide between them, and not of a bonded gate stack.", "check_against_measurements": "This method missed its check: for six elements, differences between mean shifts were 0.32 V off, where 0.25 was allowed and predicting no change gives 0.44. That supports a large change's direction, and not its size. The other quantities are unchecked. No measured shift was compared for P. No measured shift was compared for Zr.", "limits": "There is no silicon channel, gate metal or fixed charge, and the layer was put at the interface by hand. The potentials have no explicit long-range electrostatics. PET-MAD's energies favour large dipoles more than r²SCAN's do, so it probably exaggerates differences between layers. The slab's free faces can set its gap. The melt's height is fixed by an assumed volume for each oxide, which the added thickness mostly repeats.", "note": "This is one small glass. Its step scatters from glass to glass by 0.6 to 1.2 V, depending on the layer, so only the mean of many is a prediction. A state's shares are as the DFT code divides it among the atoms, and another division would give other shares.", "zero_of_the_shifts": "The blank only adds HfO₂ to HfO₂, which should shift nothing, yet its vacuum step lies 0.26 ± 0.05 V from that of the stack with no layer, for an unknown cause. So the zero of these shifts is unsure by about that much, and those from the blank were mostly more negative than the measured ones.", "threshold_shift_of_all_cells_V": {"mean": -0.347, "standard_error": 0.082, "cells": 127, "mean_from_the_stack_with_no_layer": -0.082}, "r2SCAN": {"vacuum_step_hafnia_less_silica_eV": -1.112, "slab_gap_eV": 4.107, "highest_filled_state_shares": {"Si": 0.0, "O": 0.95, "Hf": 0.05, "P": 0.0, "Zr": 0.0}, "lowest_empty_state_shares": {"Si": 0.0, "O": 0.36, "Hf": 0.47, "P": 0.01, "Zr": 0.16}, "threshold_shift_V": -0.82, "largest_force_left_eV_per_angstrom": 0.539, "dopants": {"P": {"effective_coordination_number": 3.96, "oxygen_bond_angstrom": 1.537, "share_of_its_oxygens_on_Si": 0.25, "share_of_its_oxygens_on_Hf": 0.38}, "Zr": {"effective_coordination_number": 5.1, "oxygen_bond_angstrom": 2.07, "share_of_its_oxygens_on_Si": 0.23, "share_of_its_oxygens_on_Hf": 0.55}}, "Si_O_Si_bridges": 43, "oxygens_on_one_Si": 10, "O_O_bonds": 0}, "structure_from_the_learned_potentials": {"cell_angstrom": [10.5, 10.5, 30.0], "elements": "Si O O O O Si Si O O O Si O Si O O Si Si O Si Si O O O O O O O Si O O Si O O O O O O O Si O Si Si O O Si O Si O O O O Si O O O O Si O O O Si O O Si O O Si O O Si Si Si O Hf Hf O O O O O O O O Hf O Hf O O O O O Hf O Hf O Hf O O O O O Hf Hf O O Hf Hf O O O O O Hf Hf O O O O Hf Hf O O O O Hf Hf O O O O Hf Hf O O Hf Hf O Hf Hf O O O Hf O O O P O O O O O O O O O Zr O O P Zr Zr P O O O P Zr O O", "tags": "00000101101101110010101010110010110000110110010101101101111000011010010022122212111111222121212112212111221211122211112212211211122222211221221111111111111111111111111111", "positions_angstrom": [[2.89, 8.423, 5.908], [7.888, 6.806, 6.256], [8.286, 2.009, 7.234], [9.665, 8.575, 5.76], [4.387, 8.602, 5.332], [9.512, 6.413, 15.873], [6.776, 9.222, 8.789], [4.091, 3.282, 9.974], [10.157, 7.58, 14.854], [8.072, 8.752, 7.925], [10.208, 8.743, 11.611], [9.491, 7.613, 10.627], [1.938, 3.24, 6.975], [7.391, 10.456, 9.717], [7.572, 3.771, 14.605], [8.955, 6.112, 10.031], [1.843, 8.073, 8.449], [3.144, 2.26, 6.495], [6.493, 5.976, 11.9], [1.388, 6.0, 6.45], [6.178, 2.035, 10.642], [4.971, 0.527, 5.743], [1.13, 8.321, 12.251], [1.742, 9.541, 5.55], [9.972, 5.037, 10.653], [8.966, 5.626, 8.444], [7.422, 5.926, 10.557], [0.152, 3.843, 11.46], [0.643, 9.047, 7.908], [0.4, 2.81, 6.671], [0.353, 1.118, 10.236], [2.182, 4.626, 6.212], [3.808, 8.802, 11.622], [10.08, 4.015, 12.981], [7.006, 9.18, 5.498], [5.868, 2.868, 6.187], [1.496, 6.551, 7.981], [10.315, 5.756, 6.152], [2.527, 7.798, 11.573], [5.94, 8.354, 9.884], [8.16, 8.385, 6.331], [6.934, 0.697, 11.121], [7.963, 1.211, 12.267], [10.125, 0.452, 6.28], [8.85, 5.644, 6.821], [1.969, 1.453, 10.221], [0.329, 9.528, 6.37], [2.101, 7.947, 9.998], [4.987, 1.571, 8.246], [1.758, 3.87, 11.164], [2.93, 6.423, 12.258], [9.874, 1.693, 7.252], [10.413, 10.176, 10.849], [5.966, 10.132, 11.864], [2.157, 7.042, 5.472], [6.01, 7.486, 12.264], [5.401, 8.695, 11.398], [10.4, 2.532, 14.879], [7.937, 6.098, 15.484], [5.635, 9.435, 7.662], [4.702, 1.822, 6.654], [6.578, 3.609, 8.548], [3.113, 8.473, 7.525], [0.446, 4.061, 14.389], [10.171, 2.334, 11.081], [1.97, 3.516, 8.56], [2.502, 3.008, 9.993], [10.328, 1.296, 8.737], [8.047, 4.34, 6.357], [5.471, 2.673, 9.357], [7.188, 3.207, 7.079], [5.518, 9.542, 6.049], [3.565, 2.092, 22.84], [0.064, 0.622, 24.233], [0.626, 1.173, 16.256], [7.06, 2.092, 22.844], [5.309, 4.579, 24.61], [5.315, 7.02, 24.661], [7.684, 8.961, 18.432], [5.316, 9.829, 24.606], [9.416, 1.146, 17.313], [5.594, 9.798, 17.303], [0.104, 8.868, 18.915], [3.446, 9.993, 20.57], [5.296, 5.98, 20.674], [10.433, 4.659, 20.557], [0.061, 4.62, 22.653], [0.059, 7.343, 22.848], [0.069, 9.871, 22.649], [1.754, 0.753, 17.858], [1.817, 9.826, 24.604], [7.032, 5.036, 20.52], [3.562, 4.62, 22.654], [1.702, 7.586, 19.057], [0.062, 2.094, 22.847], [8.979, 7.447, 19.27], [1.714, 0.847, 20.548], [3.562, 7.341, 22.85], [8.81, 4.579, 24.608], [9.056, 8.601, 20.999], [7.067, 7.339, 22.841], [3.706, 4.852, 20.623], [10.476, 10.002, 20.58], [8.8, 5.946, 20.772], [1.816, 1.768, 24.656], [3.565, 0.622, 24.231], [5.374, 2.566, 18.952], [8.808, 7.024, 24.668], [4.084, 1.007, 19.346], [5.687, 5.439, 14.704], [6.95, 1.34, 18.379], [3.568, 9.866, 22.649], [7.063, 5.873, 24.237], [8.811, 3.209, 23.135], [5.376, 3.308, 20.886], [3.3, 9.023, 18.751], [4.699, 7.133, 17.3], [8.789, 3.433, 20.892], [7.061, 0.624, 24.235], [8.812, 8.459, 23.132], [5.165, 8.881, 20.656], [1.81, 4.576, 24.609], [8.816, 9.832, 24.6], [7.082, 3.766, 18.913], [7.532, 10.426, 17.014], [1.812, 8.457, 23.132], [0.069, 10.124, 14.972], [1.817, 8.763, 20.966], [1.804, 3.632, 20.956], [5.31, 1.772, 24.663], [5.311, 3.211, 23.135], [5.315, 8.457, 23.134], [1.806, 7.018, 24.662], [7.063, 9.869, 22.652], [0.058, 5.872, 24.238], [8.702, 2.306, 19.051], [0.246, 6.218, 19.378], [1.813, 3.21, 23.133], [3.559, 5.871, 24.24], [3.282, 8.825, 16.03], [8.81, 1.772, 24.662], [7.064, 4.617, 22.653], [1.975, 2.331, 19.234], [4.011, 3.303, 14.862], [2.829, 1.02, 15.445], [3.446, 6.525, 15.123], [7.142, 5.239, 14.486], [5.269, 4.976, 12.113], [9.459, 6.91, 17.338], [7.494, 1.09, 15.281], [2.022, 2.987, 16.561], [10.332, 5.085, 15.47], [1.924, 4.36, 13.96], [0.123, 3.202, 18.975], [4.398, 2.034, 16.983], [2.646, 6.36, 20.218], [5.78, 8.13, 18.833], [2.2, 6.925, 17.219], [9.161, 0.869, 20.191], [3.448, 7.326, 16.409], [3.68, 10.41, 17.232], [8.412, 2.076, 13.996], [3.329, 2.462, 15.892], [9.317, 9.042, 13.029], [8.33, 9.14, 15.428], [7.632, 5.691, 13.079], [9.576, 8.996, 14.59], [3.788, 5.183, 13.628], [3.575, 3.638, 18.961], [7.079, 6.629, 19.086]]}, "structure_after_r2SCAN": {"cell_angstrom": [10.5, 10.5, 30.0], "elements": "Si O O O O Si Si O O O Si O Si O O Si Si O Si Si O O O O O O O Si O O Si O O O O O O O Si O Si Si O O Si O Si O O O O Si O O O O Si O O O Si O O Si O O Si O O Si Si Si O Hf Hf O O O O O O O O Hf O Hf O O O O O Hf O Hf O Hf O O O O O Hf Hf O O Hf Hf O O O O O Hf Hf O O O O Hf Hf O O O O Hf Hf O O O O Hf Hf O O Hf Hf O Hf Hf O O O Hf O O O P O O O O O O O O O Zr O O P Zr Zr P O O O P Zr O O", "tags": "00000101101101110010101010110010110000110110010101101101111000011010010022122212111111222121212112212111221211122211112212211211122222211221221111111111111111111111111111", "positions_angstrom": [[2.89, 8.423, 5.908], [7.888, 6.806, 6.256], [8.286, 2.009, 7.234], [9.665, 8.575, 5.76], [4.387, 8.602, 5.332], [9.832, 6.204, 15.619], [6.776, 9.222, 8.789], [4.144, 3.317, 9.946], [10.318, 7.234, 14.393], [8.072, 8.752, 7.925], [10.453, 8.644, 11.489], [9.752, 7.524, 10.505], [1.938, 3.24, 6.975], [7.384, 10.473, 9.655], [7.882, 3.53, 14.428], [9.104, 6.067, 10.003], [1.843, 8.073, 8.449], [3.144, 2.26, 6.495], [6.71, 5.947, 11.88], [1.388, 6.0, 6.45], [6.163, 1.99, 10.651], [4.971, 0.527, 5.743], [1.31, 8.162, 12.221], [1.742, 9.541, 5.55], [10.024, 4.891, 10.613], [8.966, 5.626, 8.444], [7.587, 5.995, 10.533], [0.276, 3.766, 11.442], [0.643, 9.047, 7.908], [0.4, 2.81, 6.671], [0.48, 1.057, 10.181], [2.182, 4.626, 6.212], [3.941, 8.701, 11.66], [10.301, 3.937, 12.989], [7.006, 9.18, 5.498], [5.868, 2.868, 6.187], [1.496, 6.551, 7.981], [10.315, 5.756, 6.152], [2.702, 7.663, 11.518], [6.015, 8.317, 9.899], [8.16, 8.385, 6.331], [6.968, 0.664, 11.082], [8.117, 1.142, 12.089], [10.125, 0.452, 6.28], [8.85, 5.644, 6.821], [2.084, 1.417, 10.114], [0.329, 9.528, 6.37], [2.219, 7.946, 9.97], [4.987, 1.571, 8.246], [1.862, 3.819, 11.139], [3.144, 6.234, 12.047], [9.874, 1.693, 7.252], [10.668, 10.073, 10.741], [6.07, 10.08, 11.876], [2.157, 7.042, 5.472], [6.176, 7.425, 12.297], [5.53, 8.627, 11.435], [10.889, 2.274, 14.68], [8.247, 5.774, 15.424], [5.635, 9.435, 7.662], [4.702, 1.822, 6.654], [6.578, 3.609, 8.548], [3.113, 8.473, 7.525], [0.8, 3.859, 14.325], [10.341, 2.21, 11.164], [1.97, 3.516, 8.56], [2.578, 2.985, 9.945], [10.328, 1.296, 8.737], [8.047, 4.34, 6.357], [5.504, 2.658, 9.358], [7.188, 3.207, 7.079], [5.518, 9.542, 6.049], [4.267, 1.878, 22.443], [0.766, 0.408, 23.836], [1.133, 0.801, 15.954], [7.762, 1.877, 22.448], [6.012, 4.365, 24.213], [6.018, 6.806, 24.264], [8.233, 8.792, 18.23], [6.018, 9.614, 24.21], [10.028, 0.863, 17.089], [6.169, 9.58, 17.003], [0.828, 8.638, 18.578], [4.122, 9.794, 20.203], [5.776, 5.844, 19.978], [11.213, 4.565, 20.136], [0.764, 4.405, 22.256], [0.761, 7.129, 22.451], [0.772, 9.656, 22.252], [2.333, 0.443, 17.519], [2.519, 9.612, 24.207], [7.666, 4.879, 20.119], [4.264, 4.406, 22.258], [2.305, 7.301, 18.859], [0.765, 1.88, 22.45], [9.59, 7.283, 18.918], [2.396, 0.571, 20.131], [4.265, 7.126, 22.454], [9.513, 4.365, 24.212], [9.757, 8.41, 20.629], [7.769, 7.125, 22.445], [4.269, 4.622, 20.23], [11.164, 9.825, 20.207], [9.475, 5.746, 20.389], [2.519, 1.553, 24.26], [4.268, 0.407, 23.835], [6.001, 2.403, 18.551], [9.511, 6.809, 24.271], [4.735, 0.811, 18.951], [5.965, 5.127, 14.619], [7.568, 1.166, 18.112], [4.271, 9.651, 22.253], [7.765, 5.659, 23.84], [9.513, 2.995, 22.738], [5.996, 3.172, 20.492], [3.981, 8.718, 18.465], [5.385, 6.92, 16.856], [9.509, 3.286, 20.512], [7.764, 0.41, 23.839], [9.514, 8.245, 22.736], [5.836, 8.655, 20.341], [2.512, 4.361, 24.212], [9.519, 9.618, 24.204], [7.728, 3.594, 18.556], [8.082, 10.202, 16.8], [2.514, 8.242, 22.736], [0.462, 9.712, 14.79], [2.531, 8.496, 20.614], [2.504, 3.245, 20.581], [6.013, 1.558, 24.266], [6.014, 2.997, 22.738], [6.018, 8.243, 22.737], [2.509, 6.804, 24.266], [7.765, 9.655, 22.255], [0.76, 5.657, 23.842], [9.367, 2.131, 18.766], [0.745, 5.997, 18.74], [2.516, 2.995, 22.736], [4.262, 5.657, 23.843], [3.764, 8.583, 15.804], [9.513, 1.558, 24.265], [7.766, 4.403, 22.257], [2.609, 2.109, 18.816], [4.374, 2.994, 14.408], [3.351, 0.723, 15.114], [3.846, 6.378, 14.826], [7.422, 4.985, 14.39], [5.541, 4.872, 11.962], [9.92, 7.026, 16.91], [8.184, 0.889, 15.064], [2.592, 2.689, 16.306], [10.678, 4.839, 15.441], [2.235, 4.216, 13.841], [0.79, 3.021, 18.602], [4.986, 1.799, 16.553], [2.655, 5.771, 20.185], [6.358, 7.847, 18.531], [2.936, 6.578, 17.098], [9.832, 0.687, 19.899], [4.033, 7.094, 16.15], [4.264, 10.174, 16.914], [8.861, 1.952, 13.722], [3.836, 2.169, 15.528], [9.516, 8.976, 12.838], [8.635, 8.864, 15.212], [7.862, 5.578, 13.016], [9.856, 8.72, 14.353], [4.08, 4.981, 13.424], [4.189, 3.455, 18.551], [7.753, 6.395, 18.703]]}, "run_times": ["melt and quench of 2 cells with the learned potential PET-MAD, 64 runs (170 atoms): 2,089 to 5,265 s each on 4 vCPUs (AMD EPYC, Intel Xeon).", "r²SCAN relaxation, 128 runs (170 atoms): 126 to 1,198 s each on 16 vCPUs (AMD EPYC, Intel Xeon).", "HSE06 single point, 4 runs (170 atoms): 763 to 935 s each on 16 vCPUs (Intel Xeon)."]}